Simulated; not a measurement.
{"formula": "Co2Si3", "space_group": "P-4c2", "property": "magnetocrystalline anisotropy and orbital moments", "method": {"name": "r²SCAN with spin–orbit coupling, in the projected form, by second variation, summed by tetrahedra, without the spins' canting", "program": "dft", "known_error": "On 20 ferromagnetic metals in our tests, given their measured structures and orders, it had the measured easy direction for 16 and the anisotropy constant within a factor of two for 10, but another order can reverse its sign. r²SCAN has no unique form for spins that can tilt. On 60 random magnets with small cells, in the DFT code but with smearing, older PAW data and coarser k-meshes, the spin–orbit part in its multicollinear form, which we trust less, differed from the projected form's by a median of 21%, and had the other sign for 6."}, "notes": ["The anisotropy is for 0 K, and includes the dipolar energy. We haven't tested the orbital moments against measurements.", "An element's sites are numbered as they come in the structure.", "The remaining notes are on the crystal's structure and ground state.", "A real form can lie above another if it is made at high pressure or temperature. DFT can also misrank two forms, as r²SCAN puts rutile above anatase, and hcp Co above bcc.", "r²SCAN puts the magnetic metals Cr, Fe and Co too low in energy beside many of their compounds, so one that has been made can seem unstable, most of all where that element is among its competing phases."], "caution": "Some of these results are doubtful; see the notes after them.", "structure": {"cell": {"a": 5.35, "c": 8.336}, "sites": [["Co", "2a", 0, 0, 0.25], ["Co", "2d", 0.5, 0.5, 0], ["Co", "4i", 0, 0.5, 0.1304], ["Si", "4e", 0.3276, 0.3276, 0.25], ["Si", "8j", 0.1519, 0.3007, 0.9057]], "relaxed_in": "r²SCAN", "starting_structure": "a calculated one from the Materials Project"}, "values": {"anisotropy_constant_MJ_per_m3": 0.006, "anisotropy_energy_meV_per_magnetic_atom": 0.0011, "easy_axis": "c", "direction_is_clear_of_the_k_point_error": false, "spin_magnetisation_T": 0.2, "orbital_moments_μB": {"spins along c": {"Co1": 0.007, "Co2": 0.009, "Co3": 0.01}, "spins along a": {"Co1": 0.007, "Co2": 0.017, "Co3": 0.013}}}, "ground_state": {"method": "r²SCAN", "program": "dft", "energy_above_hull_meV_per_atom": 264, "magnetic_order": "ferromagnetic"}, "notes_on_the_results": {"notes": ["Spin–orbit coupling is added to the collinear state by second variation. In r²SCAN the spin moments within atomic spheres are Co1 0.46, Co2 0.53, Co3 0.54 μB.", "The easy axis comes out as c. Spins at right angles to it, along a, cost 0.0011 meV per magnetic atom more, so K = 0.0060 MJ/m³, to within about 0.0354 from the k-points and how they are summed. K is too near its error, so which direction is easier isn't settled.", "In meV per magnetic atom, the energy along a less that along c is made of −0.0045 from spin–orbit coupling in second variation with smearing, +0.0059 from removing the smearing and −0.0003 from the dipolar fields between the atoms (without a sample's shape). Half the change in each element's spin–orbit energy is Co −0.0044, Si +0.0004. That splits what two elements cause together equally between them, and would add up to the first part if second order were exact. The shares leave out what removing the smearing adds, so they are at best a rough guide to which element causes the anisotropy.", "Orbital moments are means over a site's atoms, projected on orthogonalised (Löwdin) atomic orbitals, in second variation, and positive where parallel to the atom's spin.", "The anisotropy field 2|K|/M would be 0.073 T and the hardness 0.42, but no field, magnetic hardness or energy product is given as a value, since K's sign isn't settled.", "The dipolar part is summed over the spin density of the run without spin–orbit coupling. It leaves out each atom's field on itself, taking an atom to be all the points that lie nearest to it. With touching spheres as the atoms, it would be −0.0004 meV per magnetic atom, in place of −0.0003.", "In its projected form, r²SCAN sees the spin density only along the direction that is being tested, so a tilt of the spins away from that direction has no exchange field. Symmetry lets the spins cant when they lie along some of these directions. The projected form leaves out the energy of that canting, which can exceed the whole anisotropy, and reverse its sign.", "The finest k-mesh has 1,960 points. The directions' energies are summed on it by tetrahedra, which have no smearing but converge more slowly with the k-mesh. The density, the spin and orbital moments and the elements' shares have a Gaussian smearing of 0.1 eV. The PAW data and the cutoff, of 561 eV, are the defaults of the DFT code.", "The remaining notes are on the crystal's structure and ground state.", "Another structure of this formula, one from OQMD in space group P-3m1, lies 204 meV per atom below the crystal.", "DFT often gives a metal weak moments that the real one lacks, so this one's may not be real."]}, "run_times": {"this_property": ["r²SCAN single point (20 atoms, 245 k-points, spin-polarised): 2.3 min on 4 vCPUs (Intel Xeon).", "NumPy and SciPy, dipolar sum over the spin density: 37 s on 4 vCPUs (Intel Xeon).", "r²SCAN single point with force-theorem magnetic anisotropy, continued from the converged state (20 atoms, 245 k-points, 1,960-point k-mesh for the non-self-consistent bands, spin-polarised): 27 min on 4 vCPUs (Intel Xeon).", "Together these used 2.0 vCPU-hours."]}}